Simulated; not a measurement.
{"formula": "Ba3LaSe4", "space_group": "Cmmm", "property": "orbital make-up of the electronic states", "method": {"name": "r²SCAN+rVV10, with Löwdin's projections of the states", "program": "our DFT code", "known_error": "In our tests on 61 crystals, our DFT code and VASP agreed within 0.05 eV on a centre and 1 point on a share nine times in ten, but another choice of orbitals often changes a share by 10 to 60% of itself, and typically moves a centre by 0.1 eV, or by 0.3 for an early metal's d and 0.7 for a metal's p."}, "notes": ["Our DFT code projects the states on free atoms' orbitals, made orthogonal by Löwdin's method, and our own script averages over energy, so counts and shares are approximate.", "A shell's centre is the mean energy of the middle 80% of its filled states, over all its element's atoms, and its marks are the means around their 10% and 90% points. Its count includes its share of the bonds, so a formally empty shell has one too.", "Energies are from the Fermi level, and states are counted down to −12 eV, or −17 for Ba 5p, La 5d and Se 4p. A shell may have gaps between its marks, so its centre is a mean and needn't be a level. Weight in a distant band can pull a mark far out, and the centre too.", "Densities of states are of both spins, and are converged to about 5%, except beside narrow peaks and in dips. Those at the Fermi level are averaged over about 0.1 eV, so beside a steep edge they take in its tail.", "The rest of the states lies in shells that aren't named, such as most elements' outer s, or in no orbital, as between the atoms. Most metals' empty p shells aren't projected on, so their neighbours' counts and shares take in part of that weight.", "The empty d shell of Ba is projected on for the shares, and not for the counts.", "The d shells of Ba and La are wide enough to take in part of the neighbours' states, so their weight in the filled states and at the Fermi level can be too high.", "The f shell of La is empty in the free atom, so its count is mixed in from other states, and its weight in the filled states and at the Fermi level depends much on the projection.", "These states are calculated without spin–orbit coupling, which would split Ba 5p and Se 4p."], "values": {"filled_shells": {"Ba 5p": {"electrons_per_atom": 6.0, "centre_eV": -14.35, "lower_mark_eV": -15.1, "upper_mark_eV": -13.1}, "La 5d": {"electrons_per_atom": 2.0, "centre_eV": null, "lower_mark_eV": null, "upper_mark_eV": -0.2}, "La 4f": {"electrons_per_atom": 0.2, "centre_eV": -3.08, "lower_mark_eV": -4.0, "upper_mark_eV": -0.2}, "Se 4p": {"electrons_per_atom": 5.2, "centre_eV": -3.74, "lower_mark_eV": -4.5, "upper_mark_eV": -3.1}}, "states_at_the_fermi_level_per_eV_per_atom": 0.28, "mean_states_per_eV_per_atom_in_ranges_from_the_fermi_level": {"−1.5 to 0 eV": 0.083, "−0.3 to 0 eV": 0.25, "0 to 0.3 eV": 0.38, "0 to 1.5 eV": 1.53}, "shares_at_the_fermi_level_percent": {"Ba 5d": 52, "La 5d": 33, "La 4f": 5, "Se 4p": 5, "the rest": 4}, "states_at_the_fermi_level_per_eV_per_atom_of_its_element": {"Ba 5d": 0.39, "La 5d": 0.75, "La 4f": 0.12, "Se 4p": 0.03}}, "structure": {"cell": {"a": 9.162, "b": 12.898, "c": 4.54}, "sites": [["Ba", "2a", 0, 0, 0], ["Ba", "4f", 0.25, 0.25, 0.5], ["La", "2b", 0.5, 0, 0], ["Se", "4h", 0.2671, 0, 0.5], ["Se", "4i", 0, 0.2605, 0]], "relaxed_in": "r²SCAN+rVV10", "starting_structure": "a calculated one from the Alexandria database"}, "ground_state": {"method": "r²SCAN+rVV10", "program": "our DFT code", "energy_above_hull_meV_per_atom": 32, "magnetic_order": "none"}, "notes_on_the_results": {"notes": ["Part of La 5d lies far down, among the s bands, which pull its lower mark down to −10.9 eV, and can pull its centre too, which comes out at −3.78 eV, so neither is given as a value.", "Within 1.5 eV of the Fermi level the density of states, per eV and atom and averaged over about 0.1 eV, is highest (5.14) at +1.15 eV. It stays above half of that from +0.98 to +1.28 eV. Unaveraged, it is under 0.002, as in a gap or a very light band, from about −2.68 to −0.73 eV."]}, "run_times": {"this_property": ["Our DFT code, r²SCAN+rVV10 single point with density of states, 2 runs (8 atoms, 200 k-points, 1,215-point k-mesh for the density of states): 29 to 31 s each on 16 vCPUs (AMD EPYC).", "Of these, the runs added for the analysis of the shells (methods run: r²SCAN+rVV10) used 8.3 vCPU-minutes.", "Of these, the runs added for the analysis of the Fermi level (methods run: r²SCAN+rVV10) used 7.7 vCPU-minutes.", "A calculation may also rest on runs that weren't added for it."]}}